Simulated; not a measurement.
{"formula": "MgIrB", "space_group": "P-6m2", "property": "relaxed structure and formation energy", "method": {"name": "r²SCAN", "program": "our DFT code", "known_error": "On alloys and other crystals with few anions or none in our tests, it missed measured formation enthalpies by 0.05 eV per atom and volumes by 1.5% on average. Its competing phases and elements may have used any of our builds. Put on one zero, their energies agreed within 0.13 meV per atom in nine of ten, but about one magnetic run in fifty ended in another state."}, "notes": ["A learned potential took the relaxation's first steps, and DFT finished it. No distortion of lower symmetry was looked for, except any that an order of spins or orbitals brings, so the crystal may be unstable against one.", "The values with spin–orbit coupling rest on a further run, with no atom moved. All the others leave it out. In our tests on six compounds, our DFT code and VASP differed by 0.01 eV per atom on average in the coupling's effect on the formation energy.", "The hull is built from a list of measured and predicted phases of these elements, in the same method. Most of those were relaxed by a learned potential and then loosely by DFT, which in a few left the potential's cell as it was.", "In our tests the cohesive energies of 22 transition metals missed by 0.4 eV per atom on average, and a compound carries its elements' errors in proportion.", "The states at the Fermi level are averaged over about 0.1 eV.", "The formation energy is relative to hcp Mg, fcc Ir and α-rhombohedral B."], "values": {"formation_energy_eV_per_atom": -0.444, "energy_above_hull_meV_per_atom": 58, "cohesive_energy_eV_per_atom": 5.45, "band_gap_eV": 0.0, "states_at_fermi_level_per_eV_per_atom": 0.25, "unenhanced_sommerfeld_coefficient_mJ_per_K2_per_mol_of_atoms": 0.59, "density_g_per_cm3": 8.86, "volume_Å3_per_atom": 14.2, "magnetic_order": "none", "formation_energy_with_spin_orbit_eV_per_atom": -0.422, "band_gap_with_spin_orbit_eV": 0.0, "states_at_fermi_level_with_spin_orbit_per_eV_per_atom": 0.25, "dimensions_of_bonding": 3, "is_polar": false, "nearest_neighbours_Å": {"Ir–B": 2.02, "Mg–Ir": 2.85}, "neighbours": {"Mg": "6 Ir at 2.85 Å, 6 B at 2.85 Å and 6 Mg at 3.50 Å [MgB₆ trigonal prism]", "Ir": "3 B at 2.02 Å and 6 Mg at 2.85 Å [IrB₃ trigonal plane]", "B": "3 Ir at 2.02 Å and 6 Mg at 2.85 Å [BIr₃ trigonal plane]"}, "shortest_distances_of_other_pairs_Å": {"Ir–Ir": 3.5}, "lowest_mixture_of_other_formulas": [{"formula": "Mg2Ir2B", "space_group": "Immm", "share_of_atoms": 0.625, "formation_energy_eV_per_atom": -0.568, "structure_is_by_analogy": true}, {"formula": "Mg2IrB6", "space_group": "Pbam", "share_of_atoms": 0.241, "formation_energy_eV_per_atom": -0.318, "structure_is_from": "OQMD"}, {"formula": "Mg10Ir19B16", "space_group": "I-43m", "share_of_atoms": 0.134, "formation_energy_eV_per_atom": -0.521, "structure_is_from": "the Materials Project"}], "energy_above_that_mixture_meV_per_atom": 58}, "structure": {"cell": {"a": 3.499, "c": 4.019}, "sites": [["Mg", "1a", 0, 0, 0], ["Ir", "1d", "1/3", "2/3", 0.5], ["B", "1f", "2/3", "1/3", 0.5]], "relaxed_in": "r²SCAN", "before_relaxation": {"source": "a calculated one from the Alexandria database", "space_group": "P-6m2", "cell": {"a": 3.545, "c": 3.961}, "sites": [["Mg", "1a", 0, 0, 0], ["Ir", "1d", "1/3", "2/3", 0.5], ["B", "1f", "2/3", "1/3", 0.5]]}}, "notes_on_the_results": {"notes": ["Another structure of this formula, one from the Materials Project in space group P6_222, lies 58 meV per atom below the crystal. That structure has a formation energy of −0.501 eV per atom and 12.6 Å³ per atom, and is listed with 18 atoms in its primitive cell. On its own mesh of k-points, that structure's gap is zero in r²SCAN.", "No lower state came from starting with parallel spins."]}, "run_times": {"relaxation_and_ground_state": ["The learned potential PET-MAD, first guess at the structure, which DFT may not use (3 atoms): 13 s on 4 vCPUs (Intel Xeon).", "Our DFT code, r²SCAN single point, 4 runs (3 atoms): from 5 s (900 k-points, light settings) to 8 s (900 k-points, spin-polarised, light settings) on 4 vCPUs (Intel Xeon), summing to 26 s.", "Our DFT code, r²SCAN relaxation (3 atoms, 1,210 k-points, 6 steps): 15 s on 4 vCPUs (Intel Xeon).", "Our DFT code, r²SCAN relaxation (3 atoms, 6,137 k-points, 5 steps): 9 s on 16 vCPUs (Intel Xeon).", "Our DFT code, r²SCAN single point with band energies (3 atoms, 1,210 k-points, bands at 380 k-points): 11 s on 4 vCPUs (Intel Xeon).", "Our DFT code, r²SCAN single point with density of states (3 atoms, 4,046 k-points): 16 s on 4 vCPUs (Intel Xeon).", "Our DFT code, r²SCAN+SOC single point with density of states (3 atoms, 4,046 k-points): 6 s on 16 vCPUs (AMD EPYC).", "Together these used 9.4 vCPU-minutes."]}}